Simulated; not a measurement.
{"formula": "GdRu2Ge2", "space_group": "I4/mmm", "property": "surface energy and work function", "of": {"face": "(0 0 1)", "terminations": ["Ge, with 2 Ru at 1.17 Å beneath it as cut", "Gd, with Ge at 1.30 Å beneath it as cut"]}, "method": {"name": "r²SCAN on a slab", "program": "dft", "known_error": "In our r²SCAN tests on four faces of Fe and Ni, work functions were 0.25 to 1.0 eV too low, and Fe's mean surface energy matched measurement; other magnets' are untested."}, "notes": ["The slab was started in the crystal's magnetic order, and no other was tried at the face.", "The surface stress is rough: in our test on one face of a metal, it went from 0.8 to 1.9 N/m with the mesh and the thickness.", "The moments are sizes, for each element's outermost atoms, however deep those lie. Each is within a sphere whose radius is about 0.4 of its atom's shortest bond, so a change in that bond at the face changes the value by that alone.", "The cut breaks 22.1 Gd–Ge (3.27 Å), 22.1 Gd–Ru (3.25 Å) and 5.5 Ge–Ge (2.60 Å) bonds per nm², for the two new faces together.", "The slab's two sides differ, so its energy and stress are their means, and any pair of numbers is in the order of the terminations.", "The slab is bare and stoichiometric. A learned potential (PET-OMat, with Tb for Gd) chose its cut and starting positions, from which r²SCAN relaxed it, with its middle held. A reconstruction may have been missed, and no other thickness was tried.", "The remaining notes are on the crystal's structure and ground state.", "r²SCAN can choose the wrong magnetic order in a metal."], "caution": "The crystal's structure or ground state is in some doubt; see the notes after the results.", "structure": {"cell": {"a": 4.251, "c": 9.854}, "sites": [["Gd", "2a", 0, 0, 0], ["Ru", "4d", 0, 0.5, 0.25], ["Ge", "4e", 0, 0, 0.3682]], "relaxed_in": "r²SCAN", "starting_structure": "a calculated one from the Open Quantum Materials Database", "slab": {"atoms": 15, "thickness_A": 14.8, "surface_cell": {"a": 4.25, "b": 4.25, "gamma": 90.0}}}, "values": {"mean_surface_energy_J_per_m2": 1.34, "work_function_eV": [5.0, 2.46], "mean_tensile_surface_stress_averaged_over_directions_N_per_m": 0.4, "outer_atoms_move_out_from_slab_middle_A": [{"Ge": -0.07}, {"Gd": -0.44}], "moment_within_spheres_of_topmost_atoms_μB": [{"Gd": 7.08}, {"Gd": 7.09}], "their_moment_within_spheres_in_the_crystal_μB": [{"Gd": 7.11}, {"Gd": 7.11}]}, "ground_state": {"method": "r²SCAN", "program": "dft", "energy_above_hull_meV_per_atom": 0, "magnetic_order": "ferromagnetic", "kind_of_order_is_decided_in_this_method": false}, "notes_on_the_results": {"notes": ["Another cut of this face gives 1.24 J/m².", "The remaining notes are on the crystal's structure and ground state.", "The magnetic order is undecided, since the lowest states are too close to rank with confidence."]}, "run_times": {"this_property": ["The learned potential PET-OMat, first guess at the structure, which DFT may not use (5 atoms): 8 s on 4 vCPUs (AMD EPYC).", "The learned potential PET-OMat, screening and relaxations of candidate slabs, 3 runs (at most 96 atoms): from 30 s (1 face) to 2.2 min (12 faces) on 16 vCPUs, summing to 3.5 min.", "r²SCAN relaxation in a fixed cell, 5 runs (spin-polarised, cell with vacuum): from 36 s (15 atoms, 81 k-points, 5 steps) to 4.7 min (30 atoms, 36 k-points, 5 steps) on 16 vCPUs (Intel Xeon), summing to 8.9 min.", "r²SCAN single point, 9 runs (spin-polarised): from 23 s (5 atoms, 2,366 k-points) to 6.0 min (30 atoms, 78 k-points, cell with vacuum) on 16 vCPUs (Intel Xeon), summing to 17 min.", "r²SCAN single point (5 atoms, 2,275 k-points, spin-polarised): 2.1 min on 4 vCPUs (Intel Xeon).", "Together these used 8.0 vCPU-hours.", "These runs were for 5 cuts of its faces together."]}}